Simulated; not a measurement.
{"formula": "Pu2SbTe", "space_group": "P4/mmm", "property": "plasma frequency and Fermi velocity", "method": {"name": "r²SCAN+rVV10", "program": "The DFT code and BoltzTraP2 26.3.1", "known_error": "In our tests on 28 metals, its plasma frequencies missed the measured ones by 13% in the median and were mostly too high, most of all in the magnets Fe and FeSn, at 1.7 and 2.6 times the measured."}, "notes": ["BoltzTraP2 interpolated the bands from 396 irreducible k-points. The sums over the Fermi surface are at 300 K, without spin–orbit coupling. The plasma frequency is Drude's, unscreened. All electrons are taken to have one mean free path λ, which isn't calculated. Correlations that make electrons heavier are left out.", "In reality an actinide's 5f bands are much changed by spin–orbit coupling and by correlation, which are left out, so these figures are only a rough guide wherever those bands reach the Fermi level.", "These are the figures of the magnetic order that is given, and can change much with that order.", "The remaining notes are on the crystal's structure and ground state.", "A partly filled 5f shell has several states in r²SCAN, and a calculation can end in one that is up to 0.1 eV per atom above the lowest, with another gap and another ranking of the magnetic orders. In our tests, r²SCAN's volumes for metals with moments on plutonium ran from 6% too small to 10% too large.", "The ground state's moments on plutonium are the spins alone, without the orbital moments that spin–orbit coupling brings. The real moments on plutonium, and their order, may be quite different, and in many such metals they vanish.", "DFT can miss strong correlation in the 5f bands of plutonium, so the real states at the Fermi level may be quite different.", "r²SCAN+rVV10 can give a metal moments that are too large, or that the real one lacks, and can choose the wrong order."], "caution": "The crystal's structure or ground state is in some doubt; see the notes after the results.", "values": {"plasma_frequency_eV": 1.76, "rms_fermi_velocity_1e5_m_per_s": 1.52, "resistivity_times_mean_free_path_1e-16_ohm_m2": 29.5, "lowest_plasma_frequency_eV": 1.41, "highest_plasma_frequency_eV": 1.92, "resistivity_times_mean_free_path_along_best_axis_1e-16_ohm_m2": 25.3, "resistivity_times_mean_free_path_along_worst_axis_1e-16_ohm_m2": 44.4, "spin_polarisation_of_current_percent": 75}, "structure": {"cell": {"a": 4.462, "c": 6.301}, "sites": [["Pu", "1a", 0, 0, 0], ["Pu", "1d", 0.5, 0.5, 0.5], ["Sb", "1b", 0, 0, 0.5], ["Te", "1c", 0.5, 0.5, 0]], "relaxed_in": "r²SCAN+rVV10", "starting_structure": "a guess, made by putting other elements into another crystal's structure, and relaxing or resizing it with learned potentials"}, "ground_state": {"method": "r²SCAN+rVV10", "program": "dft", "energy_above_hull_meV_per_atom": 0, "magnetic_order": "ferromagnetic"}, "notes_on_the_results": {"notes": ["The plasma frequency is 1.92 eV in the ab plane and 1.41 along c, with a root mean square of 1.76.", "The resistivity times λ is 25.3 × 10⁻¹⁶ Ω m² in the ab plane and 44.4 along c, with a harmonic mean of 29.5.", "The mean plasma frequency is 1.65 eV for the majority spin and 0.63 eV for the minority spin, which add in squares. In these sums the two spins have 1.58 and 0.03 states per eV and atom, with root-mean-square velocities of 1.43 and 3.95 × 10⁵ m/s. With one relaxation time, the current's spin polarisation is 75%, in favour of the majority spin.", "The remaining notes are on the crystal's structure and ground state.", "Spin–orbit coupling takes the ground state's density of states at the Fermi level from 1.46 to 2.35 per eV per atom. So large a change may come from a sharp peak, and is then unreliable."]}, "run_times": {"this_property": ["r²SCAN+rVV10 single point with band energies, 5 runs (4 atoms, 1,694 k-points, spin-polarised): from 79 s (bands at 72 k-points) to 2.1 min (bands at 320 k-points) on 16 vCPUs (Intel Xeon), summing to 8.2 min.", "BoltzTraP2, band interpolation and Boltzmann transport, 3 runs (4 atoms, 11 bands): from 5 s (72 irreducible k-points) to 9 s (396 irreducible k-points) on 4 vCPUs (AMD EPYC), summing to 19 s.", "Together these used 2.2 vCPU-hours."]}}